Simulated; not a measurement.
{"formula": "CdSbS2Cl", "space_group": "Pnma", "property": "elastic stiffness", "method": {"name": "r²SCAN, from the stresses under strains of about 1% with the atoms relaxed, at 0 K", "program": "dft", "known_error": "In our tests of r²SCAN on semiconductors and insulators without moments, the bulk modulus was typically 6% from the measured one (167 crystals), and the shear modulus 4%, mostly too high (57)."}, "notes": ["The constants are the independent ones, in Voigt's notation, with x along a and y in the plane of a and b.", "The first three moduli are a polycrystal's, as Hill's means of Reuss's and Voigt's bounds, and they give the sound speeds and the Debye temperature. The hydrostatic bulk modulus is a single crystal's, in the limit of zero pressure. The minimum conductivity is Cahill's estimate of what vibrations alone would carry in the same solid fully disordered, at high temperature, and isn't the crystal's.", "An elastically stable crystal can still have unstable vibrations.", "The values leave out spin–orbit coupling.", "The remaining notes are on the crystal's structure and ground state.", "The gap in r²SCAN is typically 20 to 30% too narrow, by our tests."], "values": {"bulk_modulus_GPa": 36.1, "shear_modulus_GPa": 17.8, "young_modulus_GPa": 45.9, "poisson_ratio": 0.29, "elastically_stable": true, "elastic_constants_GPa": {"C11": 48.8, "C12": 31.9, "C13": 23.8, "C22": 85.4, "C23": 24.0, "C33": 45.5, "C44": 23.2, "C55": 17.6, "C66": 18.4}, "density_g_per_cm3": 4.63, "hydrostatic_bulk_modulus_GPa": 34.5, "bulk_modulus_bounds_GPa": [34.5, 37.7], "shear_modulus_bounds_GPa": [17.1, 18.5], "universal_anisotropy_index": 0.5, "bulk_over_shear_modulus": 2.03, "young_moduli_along_x_y_z_GPa": [31.2, 62.4, 32.8], "linear_compressibilities_along_x_y_z_per_TPa": [11.3, 3.5, 14.2], "longitudinal_sound_speed_km_per_s": 3.59, "transverse_sound_speed_km_per_s": 1.96, "mean_sound_speed_km_per_s": 2.19, "debye_temperature_K": 226, "minimum_lattice_thermal_conductivity_W_per_m_K": 0.5}, "structure": {"cell": {"a": 9.689, "b": 3.923, "c": 12.589}, "sites": [["Cd", "4c", -0.0029, 0.25, 0.2321], ["Sb", "4c", 0.316, 0.25, 0.9654], ["S", "4c", 0.0516, 0.25, 0.6104], ["S", "4c", 0.2392, 0.25, 0.3324], ["Cl", "4c", 0.431, 0.25, 0.6084]], "relaxed_in": "r²SCAN", "starting_structure": "a measured one from the Crystallography Open Database"}, "ground_state": {"method": "r²SCAN", "program": "dft", "energy_above_hull_meV_per_atom": 0, "magnetic_order": "none"}, "run_times": {"this_property": ["r²SCAN relaxation in a fixed cell for the elastic constants, 7 runs (20 atoms, 48 k-points): from 12 s (1 step) to 35 s (7 steps) on 16 vCPUs (AMD EPYC), summing to 2.9 min."]}}